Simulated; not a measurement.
{"formula": "Ca2BrCl3", "space_group": "C2/m", "property": "effective masses", "method": {"name": "r²SCAN+rVV10 without spin–orbit coupling or phonons, as the bare bands' conductivity masses, averaged over each edge's carriers at 300 K", "program": "The DFT code and BoltzTraP2 26.3.1", "known_error": "In our tests against HSE06 with spin–orbit coupling, r²SCAN's mean masses were 8% off for the electrons of 12 semiconductors and 13% off for the holes of nine, which were mostly too light."}, "notes": ["A carrier's mass is the harmonic mean over directions.", "The distance to the next band is the least at one k-point, among the states within 0.1 eV of the edge.", "Coordinates of k are in the reciprocal axes of the conventional cell.", "The remaining notes are on the crystal's structure and ground state.", "The gap of a halide in r²SCAN+rVV10 is typically 25 to 35% too narrow, by our tests."], "values": {"electron_mass_mₑ": 0.92, "electron_masses_by_direction_mₑ": {"along b": 0.8, "at 20° from the normal to the bc plane": 0.91, "at 20° from c": 1.1}, "electron_mass_within_layers_mₑ": 0.85, "electron_density_of_states_mass_mₑ": 1.7, "effective_density_of_conduction_states_at_300_K_per_cm3": 5.7e+19, "conduction_bottom_at": "zone-boundary point k = (1, 0, 0)", "distance_to_the_next_conduction_band_eV": 0.29, "hole_mass_mₑ": 2.4, "hole_masses_by_direction_mₑ": {"at 5° from c": 1.5, "at 5° from the normal to the bc plane": 3.3, "along b": 3.7}, "hole_mass_within_layers_mₑ": 3.4, "hole_density_of_states_mass_mₑ": 2.5, "effective_density_of_valence_states_at_300_K_per_cm3": 9.7e+19, "valence_top_at": "Γ", "distance_to_the_next_valence_band_eV": 0.16}, "structure": {"cell": {"a": 16.473, "b": 4.148, "c": 11.64, "beta": 121.57}, "sites": [["Ca", "4i", 0.1286, 0, 0.3671], ["Ca", "4i", 0.3762, 0, 0.1057], ["Br", "4i", 0.065, 0, 0.6936], ["Cl", "4i", 0.1971, 0, 0.0733], ["Cl", "4i", 0.3175, 0, 0.4525], ["Cl", "4i", 0.4345, 0, 0.8176]], "relaxed_in": "r²SCAN+rVV10", "starting_structure": "a calculated one from the Alexandria database"}, "ground_state": {"method": "r²SCAN+rVV10", "program": "dft", "energy_above_hull_meV_per_atom": 23, "magnetic_order": "none"}, "run_times": {"this_property": ["r²SCAN+rVV10 single point with band energies, 5 runs (12 atoms, 36 k-points): from 14 s (bands at 51 k-points) to 30 s (bands at 320 k-points) on 16 vCPUs (Intel Xeon), summing to 1.9 min.", "r²SCAN+rVV10 single point with band energies (12 atoms, 36 k-points, bands at 20 k-points): 38 s on 4 vCPUs (Intel Xeon).", "BoltzTraP2, band interpolation and Boltzmann transport (12 atoms, 8 bands, 587 irreducible k-points): 24 s on 4 vCPUs (Intel Xeon).", "Together these used 34 vCPU-minutes."]}}